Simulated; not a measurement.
{"formula": "TiO2", "space_group": "P2_1/c", "property": "point defect", "of": {"defect": "Ga on Ti's site"}, "method": {"name": "r²SCAN supercell at one k-point, searched from several starting structures in PBEsol, corrected for its size, and set against HSE06's band edges", "program": "VASP 6.6.1, with our DFT code for the band edges and the permittivity, and pydefect 0.10.1 for the correction", "known_error": "Twenty-four acceptors' levels were 0.26 eV from measured ones on average, and mostly too deep, and localised holes were up to 0.8 eV too deep; formation energies were 0.5 eV off for Schottky and Frenkel pairs, nearly all in halides, and a like calculation of neutral oxygen vacancies was 0.8 eV off."}, "notes": ["Charges from +1 to −1 were calculated, in a supercell of 96 atoms whose images lie 10.1 Å apart. There, at one mean-value k-point, away from Γ, VASP relaxed nine defect structures with PBEsol, and then, with r²SCAN, the best at each charge that the defect held. A relaxation stops, often at its first step in the second functional, once it is predicted to gain under 4 meV more in the first or 8 meV in the second, and that gain is counted. One that runs out of steps may have up to 50 meV left. The size correction (after Kumagai and Oba) uses a static permittivity of 21 to 30 by axis.", "The remaining notes are on the crystal's structure and ground state.", "The gap in r²SCAN is typically 20 to 30% too narrow, by our tests."], "caution": "Some of these results are doubtful; see the notes after them.", "structure": {"cell": {"a": 4.804, "b": 4.866, "c": 5.04, "beta": 99.87}, "sites": [["Ti", "4e", 0.223, 0.0545, 0.2855], ["O", "4e", 0.0537, 0.742, 0.5366], ["O", "4e", 0.4365, 0.1777, 0.6477]], "relaxed_in": "r²SCAN", "starting_structure": "a calculated one from the Materials Project"}, "values": {"host_band_gap_eV": 3.84, "stable_charges": [1, 0, -1], "transition_levels": [{"charges": "+1/0", "above_valence_band_eV": 0.4, "below_conduction_band_eV": 3.44}, {"charges": "0/-1", "above_valence_band_eV": 0.44, "below_conduction_band_eV": 3.4, "kind": "hole localised at the defect"}], "formation_energy_with_fermi_level_at_valence_band_top_eV": {"+1": 2.05, "0": 2.45, "-1": 2.89}, "formation_energy_with_fermi_level_in_mid_gap_eV": 0.97, "growth_for_these_energies": {"favours_the_defect": "most", "chemical_potentials_from_elements_at_0_K_eV": {"Ga": -3.58, "Ti": -7.66}, "in_equilibrium_with": ["O₂ gas at 1000 K and 1 bar", "solid Ga₄TiO₈ from the Materials Project"]}, "unpaired_electrons": {"+1": 0, "0": 1, "-1": 0}, "capture_of_a_carrier": {"charge_before": 0, "captures": "electron", "zero_phonon_line_eV": 3.4, "relaxation_energy_eV": 0.74, "mean_phonon_energy_meV": 60, "huang_rhys_factor": 12.5, "classical_barrier_to_nonradiative_capture_eV": 2.37, "emission_peak_if_radiative_eV": 2.65, "emission_width_at_300_K_eV": 0.55}}, "ground_state": {"method": "r²SCAN", "program": "our DFT code", "energy_above_hull_meV_per_atom": 41, "magnetic_order": "none"}, "notes_on_the_results": {"notes": ["Aligned by the mean electrostatic potential, HSE06's valence-band top lies 0.60 eV below r²SCAN's, and its conduction-band bottom 0.56 eV above r²SCAN's, whose gap is 2.68 eV with the supercell's settings. Unless it is said below, a deep level stays put while those edges move, so its depth changes by that edge's shift.", "At the level (0/−1) the hole is localised on a single O (one with 1 Ga and 2 Ti neighbours). Its energy is taken from the orbital that it empties, in the distorted cell with that orbital filled, since r²SCAN would spread it out, and moves with the valence-band top from r²SCAN to HSE06.", "At a charge of −1, it has 6 O at 1.93 to 2.13 Å, where Ti had 7 O at 1.86 to 2.22 Å (of which 1 O is now 2.36 Å away). At a charge of +1, it has 7 O at 1.93 to 2.14 Å, where Ti had 7 O at 1.86 to 2.22 Å, and lies 0.3 Å off the site, and two O have formed a bond of 1.52 Å. At a charge of 0 the defect has the localised hole. 62% of its orbital is on one O, with 8% on another O nearby. The first O's 2 bonds to Ti, of 1.90 to 1.99 Å, lengthen by between 0.09 and 0.16 Å, and its bond to Ga, of 1.94 Å, lengthens by 0.04 Å.", "At a charge of 0 the defect can capture an electron from the conduction-band bottom, which frees 3.40 eV. The atoms then move, by 1.6 amu^½ Å in mass-weighted distance, and give 0.74 eV to phonons, so the emission peaks at 2.65 eV. Of that relaxation, 0.21 eV is the correction for the cell's size, mostly for the ions' polarisation beyond it. The motion and its forces are only those within the cell. By the forces that set off that motion, the phonons' mean energy is 60 meV, and so the Huang–Rhys factor is 12. That makes the band 0.50 eV wide at half its height in the cold, and 0.55 eV at 300 K. The two states' parabolas cross 2.4 eV up, which is the classical barrier to capture without light. Any error in HSE06's gap passes into these energies. Stiff modes rule the phonons' mean energy, so the Huang–Rhys factor is a lower bound. In our tests in GaN, this method's emission peaks were 0.15 to 0.9 eV too low.", "O₂ is taken as no richer than at 1000 K and 1 bar, and all else is at 0 K. With the Fermi level less than 0.95 eV below the conduction-band bottom its energy is below zero, so it would form until it had pushed the Fermi level back.", "The charge 0 is stable by only 0.02 eV, which is within this method's error, so it may not be stable at all. This Ga has no valence electron left to give once the defect's charge is −1, so at +1 the further holes are on the host's atoms. Only the nearest neighbours are listed, so longer bonds may be left out. In such a compound of Ti, HSE06's gap may be too wide as well as too narrow, and the levels' depths err with it. The edges' error also passes into the formation energies of charged states, and of those with a shallow or localised carrier.", "The remaining notes are on the crystal's structure and ground state.", "The crystal lies 41 meV per atom above another structure of this formula, a measured one (COD 7206075) in space group I4_1/amd.", "Another structure of this formula, a measured one (COD 9001681) in space group P4_2/mnm, lies 27 meV per atom below the crystal."]}, "run_times": {"this_property": ["Our DFT code, r²SCAN single point (12 atoms, 90 k-points): 7 s on 4 vCPUs (AMD EPYC).", "Our DFT code, HSE06 single point with band energies (12 atoms, 90 k-points, bands at 5 k-points): 59 s on 16 vCPUs (AMD EPYC).", "Our DFT code, r²SCAN single point with band energies (12 atoms, 160 k-points, bands at 4 k-points): 10 s on 4 vCPUs (AMD EPYC).", "Our DFT code, r²SCAN DFPT Γ-point phonons, permittivity and Born charges with their ground state (12 atoms, 126 k-points, further k-points of its own for the field's response): 22 s on 16 vCPUs (AMD EPYC).", "pydefect, finite-size charge corrections, 17 runs: 2 to 4 s each on 4 vCPUs (AMD EPYC), summing to 46 s.", "Its runs, timed or not, include those on the perfect crystal, and any on an element, but not those behind its hull of competing phases."]}}